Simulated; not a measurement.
{"formula": "C6H15NO8", "space_group": "P2_1", "property": "Seebeck coefficient against doping and temperature", "of": {"carriers": "holes"}, "method": {"name": "Boltzmann equation at a constant relaxation time, on HSE06's bands with spin–orbit coupling, as our own script fitted them to its levels and r²SCAN's", "program": "The DFT code and BoltzTraP2 26.3.1", "known_error": "In our only tests with gaps over 1 eV in r²SCAN, on three oxides and TiCoSb, whose gaps reach 2.2 eV, it fell short of all 14 measured coefficients, typically by a third. Our checks add no k-points between the lines that a note describes, so a value can occasionally be off by several times what they show, above all where many bands cross near an edge, as in a supercell."}, "notes": ["Each mass is that of one parabolic band with as many holes and the same conductivity or Seebeck coefficient.", "While one sign of carrier conducts, the coefficient depends on how the relaxation time changes with energy, and not on its length. The second set of values has scattering in proportion to the density of states, which in doped crystals missed measurements by more, nearly always falling short, and sometimes had the wrong sign.", "The highest power factor is sought among the dopings of 10¹⁷ to 10²¹ per cm³ that give the coefficient the carriers' own sign, and leave the Fermi level within 0.5 eV of the gap.", "Doping only moves the Fermi level in the static crystal's bands, which is crude at 10²¹ per cm³. Phonon drag and polarons are left out, and whether the crystal can be so doped or so heated isn't calculated.", "The remaining notes are on the crystal's structure and ground state.", "The gap in r²SCAN+rVV10 is typically 20 to 30% too narrow, by our tests."], "caution": "Some of these results are doubtful; see the notes after them.", "structure": {"cell": {"a": 7.382, "b": 7.473, "c": 8.617, "beta": 92.51}, "sites": [["C", "2a", 0.1552, 0, 0.3379], ["C", "2a", 0.2048, 0.1892, 0.2868], ["C", "2a", 0.2917, 0.71, 0.4223], ["C", "2a", 0.2959, 0.6433, 0.9377], ["C", "2a", 0.334, 0.9024, 0.3793], ["C", "2a", 0.3259, 0.8352, 0.8891], ["H", "2a", 0.0552, 0.3545, 0.7391], ["H", "2a", 0.0133, 0.6359, 0.9548], ["H", "2a", 0.0755, 0.0111, 0.4417], ["H", "2a", 0.1252, 0.7165, 0.1127], ["H", "2a", 0.1277, 0.4953, 0.0768], ["H", "2a", 0.1889, 0.8223, 0.6884], ["H", "2a", 0.2457, 0.2467, 0.582], ["H", "2a", 0.2243, 0.116, 0.7263], ["H", "2a", 0.2849, 0.5557, 0.837], ["H", "2a", 0.3145, 0.4579, 0.3576], ["H", "2a", 0.3257, 0.9233, 0.9901], ["H", "2a", 0.3964, 0.9658, 0.4838], ["H", "2a", 0.4107, 0.6004, 0.0122], ["H", "2a", 0.4601, 0.8414, 0.8395], ["H", "2a", 0.4488, 0.3438, 0.7339], ["O", "2a", 0.0552, 0.9098, 0.2187], ["O", "2a", 0.1746, 0.2408, 0.1516], ["O", "2a", 0.189, 0.9002, 0.7809], ["O", "2a", 0.2081, 0.6739, 0.539], ["O", "2a", 0.2355, 0.2433, 0.6962], ["O", "2a", 0.2807, 0.283, 0.3958], ["O", "2a", 0.3485, 0.5922, 0.3251], ["O", "2a", 0.442, 0.9179, 0.2506], ["N", "2a", 0.1291, 0.6203, 0.0266]], "relaxed_in": "r²SCAN+rVV10", "starting_structure": "a measured one from the Crystallography Open Database"}, "values": {"net_doping_per_cm3": [1e+18, 1e+19, 1e+20, 1e+21], "seebeck_coefficient_microvolt_per_K": {"300 K": [754, 555, 356, 151], "600 K": [776, 577, 378, 173], "900 K": [792, 593, 394, 191]}, "seebeck_coefficient_with_scattering_by_density_of_states_microvolt_per_K": {"300 K": [754, 556, 357, 155], "600 K": [780, 582, 383, 178], "900 K": [802, 603, 404, 203]}, "seebeck_coefficient_by_axis_microvolt_per_K": {"best conducting": {"300 K": [755, 557, 358, 152], "600 K": [774, 575, 376, 170], "900 K": [788, 589, 390, 186]}, "second": {"300 K": [704, 505, 305, 95], "600 K": [835, 637, 438, 236], "900 K": [845, 647, 448, 245]}, "third": {"300 K": [802, 603, 405, 208], "600 K": [742, 544, 345, 140], "900 K": [782, 584, 386, 188]}}, "conductivity_over_relaxation_time_1e18_per_ohm_m_s": {"300 K": [0.0044, 0.043, 0.43, 3.9], "600 K": [0.0028, 0.028, 0.28, 2.5], "900 K": [0.002, 0.02, 0.2, 1.8]}, "conductivity_over_relaxation_time_by_axis_1e18_per_ohm_m_s": {"best conducting": {"300 K": [0.012, 0.12, 1.2, 11], "600 K": [0.0077, 0.076, 0.76, 6.8], "900 K": [0.0054, 0.054, 0.53, 4.8]}, "second": {"300 K": [0.00083, 0.0083, 0.081, 0.59], "600 K": [0.00047, 0.0047, 0.047, 0.48], "900 K": [0.00044, 0.0044, 0.044, 0.43]}, "third": {"300 K": [0.00046, 0.0046, 0.046, 0.47], "600 K": [0.00038, 0.0038, 0.037, 0.3], "900 K": [0.00024, 0.0024, 0.024, 0.2]}}, "fermi_level_below_the_valence_band_top_eV": {"300 K": [-0.18, -0.12, -0.06, 0.01], "600 K": [-0.4, -0.28, -0.16, -0.03], "900 K": [-0.63, -0.45, -0.27, -0.09]}, "conductivity_mass_in_electron_masses": {"300 K": [6.5, 6.5, 6.5, 7.2], "600 K": [9.9, 9.9, 10, 11], "900 K": [14, 14, 14, 16]}, "seebeck_mass_in_electron_masses": {"300 K": [7.5, 7.5, 7.4, 6.2], "600 K": [4.5, 4.4, 4.4, 3.8], "900 K": [3.4, 3.4, 3.3, 3.0]}, "highest_power_factor_over_relaxation_time_1e10_W_per_m_K2_s": {"300 K": 9.7, "600 K": 7.8, "900 K": 6.6}, "doping_at_that_power_factor_per_cm3": {"300 K": 6e+20, "600 K": 7e+20, "900 K": 9e+20}, "seebeck_coefficient_at_that_power_factor_microvolt_per_K": {"300 K": 197, "600 K": 201, "900 K": 205}, "gap_of_these_bands_eV": 6.35}, "ground_state": {"method": "r²SCAN+rVV10", "program": "dft", "energy_above_hull_meV_per_atom": 132, "magnetic_order": "none"}, "notes_on_the_results": {"notes": ["The holes are so heavy that they may hop rather than move in bands, which the calculation assumes.", "The bands are r²SCAN's, corrected by a fit to HSE06's own levels at 35 k-points. Near the edges the fit misses a point that is left out of it by about 1 meV, on average.", "The bands have a gap of 6.35 eV, against a gap of 5.06 eV in r²SCAN with spin–orbit coupling.", "Within 0.3 eV of their top, the valence bands have maxima at the zone-boundary point k = (0, 0.5, 0) (one valley, shared by 2 bands) and at the zone-boundary point k = (0, 0.5, 0) (one valley, shared by 2 bands, 0.22 eV lower). Here k is in the reciprocal axes of the conventional cell. Valleys with a barrier of under 15 meV between them count as one. Where two bands cross, the interpolation can make the crossing look like a valley.", "The sums count the calculated bands' states within 1.2 eV of the band edges, with BoltzTraP2's limit on the Fermi function's argument (fd._FD_XMAX) set to 60. For the second set, our script finds the mean squared velocity at each energy in bins of 0.005 meV, on up to eight randomly shifted k-meshes.", "BoltzTraP2 interpolated the bands from 191 k-points that symmetry leaves distinct, and misses further points near the edges by about 1 meV. The crystal's lattice planes lie up to 8.6 Å apart, so each k-point near a band edge was put on a line of 12 across the zone, at right angles to those planes. As a check, the sums were repeated with lines of half as many, and with a Fourier series that is smoother from one line to the next, each time with other random shifts. That changes the given tables of Seebeck coefficients and conductivities by 2% or less, with a coefficient's size taken as at least 86 μV/K and at most 500.", "The values without an axis are for grains of all orientations side by side. In so low a symmetry the axes are the conductivity's principal ones, which are found anew at each doping and temperature. It can conduct under 5% as well along the third as it does at best, so the coefficient there is of little use.", "The remaining notes are on the crystal's structure and ground state.", "Its volume ends 5% smaller than in the measured structure from which it began. The calculation leaves out thermal and zero-point expansion."]}, "run_times": {"this_property": ["r²SCAN single point, 2 runs (60 atoms): 10 s (3×3×3 k-mesh) and 25 s (90 k-points) on 16 vCPUs (AMD EPYC).", "r²SCAN single point with band energies, 2 runs (60 atoms, 3×3×3 k-mesh): 21 s (bands at 33 k-points) and 33 s (bands at 71 k-points) on 16 vCPUs (AMD EPYC).", "r²SCAN+SOC single point with band energies, 4 runs (60 atoms, 3×3×3 k-mesh): from 53 s (bands at 5 k-points) to 88 s (bands at 45 k-points) on 16 vCPUs (Intel Xeon), summing to 5.0 min.", "Gaussian-process model of a hybrid's correction to the bands, 3 runs: 1 to 2 s each on 4 vCPUs (AMD EPYC), summing to 5 s.", "HSE06+SOC single point with band energies, 3 runs (60 atoms, 8 k-points, light settings): from 3.9 min to 6.1 min (both of those: bands at 9 k-points) on 32 vCPUs (Intel Xeon), summing to 15 min.", "r²SCAN+SOC single point with band energies, 2 runs (60 atoms, 3×3×3 k-mesh, bands at 65 k-points): 3.5 to 5.5 min each on 16 vCPUs (Intel Xeon).", "BoltzTraP2, band interpolation and Boltzmann transport, 3 runs (60 atoms, 32 bands): from 52 s (97 irreducible k-points) to 59 s (191 irreducible k-points) on 4 vCPUs (AMD EPYC), summing to 2.8 min.", "BoltzTraP2, band interpolation and search for valleys (60 atoms, 32 bands, 67 irreducible k-points): 4 s on 4 vCPUs (AMD EPYC).", "Together these used 13 vCPU-hours."]}}